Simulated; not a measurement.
{"step": "CO* → C* + O*", "covered_by": "CO*, 6 in the cell, or 5.9 a nm²", "face": "Ru(0001)", "about": "Part of a network of reactions for the thermal atomic layer deposition of Ru on itself. The slab was cut from the crystal at rev-vdW-DF2's lattice (a = 2.711, c = 4.276 Å), and is 6.4 Å thick, with its lowest 50% of atoms held. In rev-vdW-DF2's tests of this slab with Cl, CO and an adatom, a finer k-mesh than the energies' moved an energy of adsorption by up to 0.01 eV (0.5%), a wider cell (where the site was the same) by 0.01 eV (0.6%), and more held layers by 0.07 eV (3.3%), where the percentages are of those energies' mean size.", "method": "Plane-wave PAW DFT in our DFT code. rev-vdW-DF2 made the structures and vibrations, from starts that learned potentials proposed, and r²SCAN+rVV10, optB88-vdW and RPBE are single points on those structures. optB88-vdW is close kin to rev-vdW-DF2, so their agreement shows little. RPBE has no dispersion, so it binds large fragments too weakly, to the slab and to each other. A star marks what is adsorbed. Energies are electronic, with no zero-point energy unless they say so. PET-MAD ran with D3 dispersion. The slab is Ru64, with its lowest 32 atoms held, in a cell of 1.02 nm² by 22.5 Å, with a dipole correction. Its k-mesh is 2×2 shifted for structures and 3×3 shifted for energies, which are extrapolated from a Gaussian smearing of 0.2 eV. Each energy had a search for lower electronic states. rev-vdW-DF2's also tested for a magnet, and the other methods have spin only where it found one. In a bond or a structure the slab's atoms are marked (s) and the layer's (l), and z is from the slab's highest atom under the layer alone. Atoms count as bonded within 1.22 times the sum of their covalent radii plus 0.1 Å, and hollows of different stacking aren't told apart. Wavenumbers are with the slab held still, so by the reduced mass the stretch of a bond to one of its atoms is too low, by up to about half where that atom is much the lighter. The layer is held still too, so the stretch of a heavy atom's bond to one of its light atoms can be several times too low. The layer's copies are spectators, and whatever the equation names is added to them. Every structure has that same count, which stay whole on the slab but are arranged anew, and its energy is taken against the layer alone, as its own search arranged it, which needn't be the lowest way. What is added can squeeze the spectators into the rest of a small cell, which can cost more than on a wide face at this coverage. Only a metal atom that is added, bare or in a complex, may bond to spectators, and not if one of its ligands is their like. Any other bond to one counts as another species, and so as another step. Whether such a layer would form, or last at a process's temperature, isn't tested here. Each reactant and product is at its lowest found, in a cell of its own with the whole layer.", "the_layer_alone_in_rev-vdW-DF2": {"copies_by_their_bonds": {"C to 1 Ru": 6}}, "search": "The learned potential PET-MAD began 18 scans and 40 guesses with the bonds half made, tried tops in 112 further arrangements of the spectators, and refined the lowest. DFT tried 3 of its lowest paths, and a lower one may exist. Moves between sites, of the spectators too, are taken to be faster than the step.", "known_errors": ["Against 15 barriers of small molecules on Ru, Rh, Ir and NiAl, derived from measurements (three are those of functionals that match molecular beams, one of them RPBE), the mean absolute error was 0.41 eV (46% of the mean size) in rev-vdW-DF2, 0.50 (55%) in r²SCAN+rVV10, 0.35 (39%) in optB88-vdW and 0.16 (18%) in RPBE. On average rev-vdW-DF2 put the 7 from the gas 0.56 eV (77%) too low, the 5 splittings on the surface 0.29 eV (31%) too low and the 3 recombinations 0.28 eV (22%) too high. In rev-vdW-DF2, 29 differences between them of over 0.2 eV (0.87 on average) were 58% off, and 86% had the right sign. So rev-vdW-DF2 missed our pass mark (0.2 eV and 25%, with differences under 50% off and 85% right in sign). RPBE met it. Trends between faces are barely tested. No measured case had a halogen, a precursor or a large ligand, or was on Mo or a silicide.", "That check is of clean faces. Among spectators only two values were checked, water's binding among O on Ru and CO's barrier to burning among O on Rh (with 0.44 of a layer, against the measured 0.5), and the mean absolute error was 0.18 eV (20% of the mean size) in rev-vdW-DF2, 0.33 (37%) in r²SCAN+rVV10, 0.18 (21%) in optB88-vdW and 0.27 (30%) in RPBE. These are too few for a pass.", "A lower arrangement may exist. A fragment that is no step's reactant has seldom had such a start.", "Of 161 random states and tops on covered faces, a search twice as long from another seed found one lower by over 0.1 eV for 29 (18%), by 1.12 eV at most, and only a higher one for 25. It found one for 1 of the 2 that had none.", "In 14 random cases with no spin in the narrower cells, VASP's r²SCAN+rVV10 gave the saddles' heights over their two ends within 0.008 eV of this program's on average (1.0% of their mean size), and 0.04 eV at worst."], "outcome": "The top is a saddle that was converged on DFT's forces, with a negative curvature along its mode. DFT relaxations from its two sides gave the structures before and after it. Those could stop at 0.05 eV/Å, so either may be a shelf and no true minimum.", "top_above_the_reactants_eV": {"covered": {"rev-vdW-DF2": 2.02, "r²SCAN+rVV10": 2.06, "optB88-vdW": 2.13, "RPBE": 2.43, "range": "0.41 eV, 19% of their mean size (0.11 eV without RPBE)"}, "clean": {"rev-vdW-DF2": 2.03, "r²SCAN+rVV10": 2.07, "optB88-vdW": 2.13, "RPBE": 2.42}}, "top_above_the_free_molecule_eV": {"covered": {"rev-vdW-DF2": 0.12, "r²SCAN+rVV10": 0.0, "optB88-vdW": 0.26, "RPBE": 1.04, "range": "1.04 eV, 293% of their mean size (0.26 eV without RPBE)", "signs": "too near zero to tell"}, "clean": {"rev-vdW-DF2": 0.0, "r²SCAN+rVV10": -0.15, "optB88-vdW": 0.14, "RPBE": 0.77}}, "top_above_the_products_eV": {"covered": {"rev-vdW-DF2": 2.11, "r²SCAN+rVV10": 2.32, "optB88-vdW": 2.12, "RPBE": 2.07, "range": "0.25 eV, 12% of their mean size (0.21 eV without RPBE)"}, "clean": {"rev-vdW-DF2": 2.28, "r²SCAN+rVV10": 2.51, "optB88-vdW": 2.3, "RPBE": 2.21}}, "reaction_energy_eV": {"covered": {"rev-vdW-DF2": -0.09, "r²SCAN+rVV10": -0.26, "optB88-vdW": 0.01, "RPBE": 0.36, "range": "0.62 eV, 344% of their mean size (0.27 eV without RPBE)", "signs": "differ, but only by RPBE's"}, "clean": {"rev-vdW-DF2": -0.25, "r²SCAN+rVV10": -0.44, "optB88-vdW": -0.18, "RPBE": 0.21}}, "rise_of_the_top_from_the_clean_face_eV": {"rev-vdW-DF2": 0.12, "r²SCAN+rVV10": 0.15, "optB88-vdW": 0.12, "RPBE": 0.28, "range": "0.16 eV, 96% of their mean size (0.03 eV without RPBE)", "signs": "agree"}, "rates": {"about": "By transition-state theory, at kT/h over the highest in free energy of the top and the two sides, with no tunnelling, diffusion or count of equivalent paths. Where two fragments meet, a constant is per site, and is to be multiplied by both coverages. The adsorbate's atoms vibrate harmonically on a rigid slab, with imaginary modes and those under 50 cm⁻¹ raised to that, which understates the entropy of what is loosely bound. They leave out the layer's own vibrations and the entropy of its arrangements.", "°C": [200, 300, 400], "forward": {"rev-vdW-DF2_zero_point_change_to_the_top_eV": -0.08, "rev-vdW-DF2_prefactor_over_the_top_at_300_°C_per_s": "7.7e+11", "log10_rate_constant_per_s": {"rev-vdW-DF2": [-8.8, -5.2, -2.6], "r²SCAN+rVV10": [-9.2, -5.5, -2.9], "optB88-vdW": [-10.0, -6.1, -3.4], "RPBE": [-13.1, -8.7, -5.6], "range": [4.3, 3.5, 3.0], "range_without_RPBE": [1.2, 0.9, 0.8]}}, "backward": {"rev-vdW-DF2_zero_point_change_to_the_top_eV": -0.05, "rev-vdW-DF2_prefactor_over_the_top_at_300_°C_per_s": "2.2e+13", "log10_rate_constant_per_s": {"rev-vdW-DF2": [-8.7, -4.8, -2.0], "r²SCAN+rVV10": [-10.8, -6.6, -3.5], "optB88-vdW": [-8.8, -4.8, -2.1], "RPBE": [-8.2, -4.4, -1.7], "range": [2.6, 2.2, 1.8], "range_without_RPBE": [2.1, 1.8, 1.5]}}, "from_the_gas": {"about": "Of an ideal gas that is trapped at every collision, and then either leaves or takes this step, on 15 sites a nm². It assumes a free way to where the path begins, which may be a ready hole in the layer, so the real chance may be orders of magnitude lower.", "collisions_per_site_and_s_at_10_Pa": [15000.0, 14000.0, 13000.0], "log10_chance_per_collision_if_the_way_in_is_free": {"rev-vdW-DF2": [-4.9, -4.6, -4.4], "r²SCAN+rVV10": [-3.6, -3.5, -3.5], "optB88-vdW": [-6.4, -5.8, -5.4], "RPBE": [-14.7, -12.7, -11.3], "range": [11.1, 9.2, 7.8], "range_without_RPBE": [2.8, 2.3, 1.9]}}}, "in_rev-vdW-DF2": {"apart": {"CO*": "C to 1 Ru", "C*": "C to 3 Ru", "O*": "O to 3 Ru"}, "along_the_path": {"before": {"eV_against_the_top_on_the_structures_mesh": -2.07, "parting_C1–O2_Å": 1.19, "bonded": "C to 3 Ru"}, "top": {"eV_against_the_top_on_the_structures_mesh": 0.0, "parting_C1–O2_Å": 1.79, "bonded": "C to 3 Ru; O to 3 Ru"}, "after": {"eV_against_the_top_on_the_structures_mesh": -0.42, "parting_C1–O2_Å": 2.32, "bonded": "C to 3 Ru; O to 3 Ru"}}, "at_the_top": {"bonds_to_the_slab_Å": {"C1–Ru(s)": [1.93, 1.94, 1.96], "O2–Ru(s)": [2.06, 2.25, 2.28]}, "bader_charge_e": -1.07, "bader_charges_e": {"C1": -0.35, "O2": -0.72}, "work_function_eV": {"the_layer_alone": 6.17, "with_it": 6.26}, "wavenumbers_cm-1": "473i 129 348 462 487 528", "to_the_nearest_spectators_Å": ["O2–C(l) 3.10", "O2–C(l) 3.19", "C1–C(l) 3.50"], "structure_Å": "C1 0.00 0.00 0.96; O2 -1.49 0.85 1.45; Ru(s) -1.44 -0.85 -0.06; Ru(s) 1.39 -0.85 -0.07; Ru(s) -0.02 1.65 -0.05; Ru(s) -2.68 1.54 -0.08; C(l) -3.94 -1.01 1.88; C(l) -1.60 4.01 1.88; C(l) -0.01 -3.38 1.86"}}, "doubts": ["The barrier to getting through the layer from the gas has no estimate here, and may be what limits this step."], "run_times": ["a search for a fragment's layers with the learned potential PET-MAD (104 atoms): 2,716 s on 16 vCPUs (AMD EPYC).", "anneals by molecular dynamics, and relaxations with a learned potential, and not DFT (76 atoms): 101 s on one shared H100.", "relaxations with a learned potential, and not DFT (76 atoms): 2 s on one shared H100.", "rev-vdW-DF2 relaxation of a slab in our DFT code, 4 runs (76 atoms): 64 to 133 s each on 16 vCPUs (AMD EPYC).", "rev-vdW-DF2 single point on a slab in our DFT code, with a search for lower electronic states, 3 runs (76 to 78 atoms): 46 to 510 s each on 16 vCPUs (AMD EPYC, Intel Xeon).", "a search for a fragment's poses with the learned potential PET-MAD (66 atoms): 100 s on 16 vCPUs (AMD EPYC).", "a search for a step's saddles with the learned potential PET-MAD, 2 runs (66 to 78 atoms): 488 to 794 s each on 16 vCPUs (AMD EPYC).", "a search for a fragment's poses among spectators with the learned potential PET-MAD (78 atoms): 339 s on 16 vCPUs (AMD EPYC).", "rev-vdW-DF2 search for a saddle and its ends in our DFT code, with the learned potential PET-MAD choosing the steps (78 atoms): 1,307 s on 16 vCPUs (Intel Xeon).", "r²SCAN+rVV10 single point on a slab in our DFT code, with a search for lower electronic states, 2 runs (76 to 78 atoms): 111 to 197 s each on 16 vCPUs (AMD EPYC, Intel Xeon).", "optB88-vdW single point on a slab in our DFT code, with a search for lower electronic states, 2 runs (76 to 78 atoms): 48 to 110 s each on 16 vCPUs (AMD EPYC, Intel Xeon).", "RPBE single point on a slab in our DFT code, with a search for lower electronic states, 2 runs (76 to 78 atoms): 41 to 48 s each on 16 vCPUs (AMD EPYC).", "rev-vdW-DF2 force constants of an adsorbate by finite differences in our DFT code (78 atoms): 171 s on 16 vCPUs (AMD EPYC)."]}